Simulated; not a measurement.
{"formula": "Dy2SiAt2", "space_group": "R-3m", "property": "refractive index and optical absorption", "method": {"name": "r²SCAN+rVV10 by independent particles, moved to HSE06's gap, without excitons, local fields, phonons or spin–orbit coupling", "program": "our DFT code", "known_error": "We have no test with 4f electrons held in the core, and in our tests on 54 other crystals with direct gaps over 1.2 eV, it missed the refractive index measured below the gap by 3% on average."}, "notes": ["Coordinates of k are in the reciprocal axes of the conventional cell.", "The remaining notes are on the crystal's structure and ground state.", "Nearly all the compounds of At from which the hull is built are copies of like elements' compounds, so a missing competing phase is likelier than usual.", "Dy is calculated as trivalent, with its 4f electrons held in the core, so their moment and levels are left out. Its PAW file is pslibrary's, regenerated with an added f projector that was set by agreement with VASP.", "Spin–orbit coupling, left out unless a result names it, is strong in At. In our r²SCAN tests it raised four astatides' formation energies by 0.2 eV per At atom, lowered KAtF₄'s by as much, and narrowed the astatides' gaps by up to 0.9 eV."], "caution": "Some of these results are doubtful; see the notes after them.", "structure": {"cell": {"a": 4.228, "c": 32.325}, "sites": [["Dy", "6c", 0, 0, 0.3807], ["Si", "3a", 0, 0, 0], ["At", "6c", 0, 0, 0.2208]], "relaxed_in": "r²SCAN+rVV10", "starting_structure": "a guess, made by putting other elements into another crystal's structure, with its cell estimated from like compounds, by learned potentials and a fit to DFT's volumes"}, "values": {"refractive_index_at_long_wavelengths": 3.56, "electronic_permittivity": 12.9, "refractive_index_at_589_nm": 2.44, "refractive_index_at_589_nm_by_polarisation": {"across c": 1.92, "along c": 3.47}, "birefringence_at_long_wavelengths": 0.946, "birefringence_at_589_nm": 1.544, "abbe_number": null, "onset_of_direct_absorption_at_1_per_μm_eV": 0.83, "onset_above_band_gap_eV": 0.47, "onset_of_direct_absorption_at_10_per_μm_eV": 0.89, "direct_absorption_at_589_nm_per_μm": 30, "efficiency_of_an_ideal_solar_cell_0.5_μm_thick_by_direct_absorption_percent": 5.8}, "ground_state": {"method": "r²SCAN+rVV10", "program": "our DFT code", "energy_above_hull_meV_per_atom": 0, "magnetic_order_without_4f_moments": "none"}, "notes_on_the_results": {"notes": ["Every transition is moved up by 0.25 eV, which makes the least direct gap 0.83 eV, as in HSE06. The band gap in HSE06 is 0.36 eV, and without phonons nothing is absorbed between the two.", "The transition across r²SCAN+rVV10's least direct gap, at the zone-boundary point k = (0.5, 0, 0.5), is allowed: its Kane energy 2|p|²/m is 1.50 eV, as a mean over polarisations (2.3 across c and 0.00 along c).", "Some polarisation reaches 1 per μm at 0.83 eV, and at 1.34 eV all of them do, a spread of 0.51 eV. By axis, it is first reached at 0.83 eV across c and 1.34 eV along c.", "Up to 8 eV, the mean ε₂, smoothed by 0.1 eV, has peaks of 14 at 1.0 eV, 7.9 at 4.6 eV and 11 at 5.7 eV.", "Light of 589 nm lies above the direct gap, so the index there is the real part of a complex one, which we haven't tested and which can change fast with the wavelength. The mean index doesn't rise from 656 nm to 486, where it is 3.06 and 2.25, so it has no Abbe number.", "The mean indices, the absorption, its onsets and the efficiency are from n and k averaged over the three principal polarisations, whose permittivities are the eigenvalues of the complex tensor. The electronic permittivity is the mean of those eigenvalues in the static limit, and so needn't be the mean index squared. At 589 nm the three polarisations have indices of 1.92, 1.92 and 3.47, and coefficients 4πk/λ of 39, 39 and 12 per μm. Where the polarisations differ much, a real film or powder can be far from their mean, depending on its grains' size and orientation.", "Sunlight (AM1.5G) offers 67.5 mA/cm² above the band gap of 0.36 eV, of which a film 500 nm thick on a mirror, with no reflection at its front, absorbs 52.9 by direct transitions. With only the radiative loss of a perfect absorber with that gap, a film's efficiency would be 5.8%.", "Local fields would lower the index and the absorption most for light polarised perpendicular to its layers. In our tests on four layered semiconductors, that index less the one within the layers was 0.2 to 0.6 too high, so a large birefringence may be half the real one, and a small one many times too small or of the wrong sign. With At, spin–orbit coupling could lower the edge by anything from almost nothing to about 1.2 eV, and no value from this spectrum is corrected for that. If p, d or f levels of At form a band edge, spin–orbit coupling mixes them, which can shrink the spread between polarisations. The 4f electrons of Dy are held in the core, so every transition from or to them is missing, and the real crystal can absorb light below these onsets.", "Spin–orbit coupling, which is left out, may take much of so narrow a gap or invert it, which would make this spectrum's edge false.", "The onsets share the error of HSE06's gap. We have no test on a narrow gap among heavy atoms with 4f electrons in the core, and in our tests on 56 compounds of Tl, Pb or Bi, HSE06 without spin–orbit coupling missed the measured gap by 0.5 eV on average, and was usually too wide.", "The remaining notes are on the crystal's structure and ground state.", "A further run in VASP shows that spin–orbit coupling may open, close or invert a gap in the ground state.", "In r²SCAN+rVV10, a gap as narrow as this crystal's is often half the real one, or less."]}, "run_times": {"this_property": ["Our DFT code, HSE06 single point with band energies, 2 runs (5 atoms, 100 k-points): 11 min (bands at 2 k-points) and 42 min (bands at 6 k-points) on 16 vCPUs (Intel Xeon).", "Our DFT code, r²SCAN+rVV10 single point with independent-particle optics, 2 runs (5 atoms, 242 k-points): 32 s (1 k-point for the optics, 19 empty bands) and 4.8 min (40 empty bands, k·p interpolation between the k-points) on 4 vCPUs (Intel Xeon).", "Together these used 14 vCPU-hours."]}}